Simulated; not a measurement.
{"formula": "CeB6", "space_group": "Pm-3m", "property": "sound speeds, the Debye temperature, and rough estimates of the thermal conductivity", "method": {"name": "Christoffel's equation for sound, starting from the crystal as relaxed in r²SCAN+D3", "program": "dft", "in_general": "The elastic constants, from strained cells in the ground state's own method, give the speeds and the Debye temperature. Cahill's model gives the conductivity of a glass, and Slack's formula a rough one for the crystal, with no scattering calculated and the anharmonicity guessed from Poisson's ratio. In our test on 51 measured crystals, with r²SCAN's elastic constants, Slack's was typically off by a factor of 2.6, either way. The ground state's own program gives the stresses. Our own scripts fit the elastic constants to them, and apply the published formulas."}, "values": {"longitudinal_sound_speed_of_a_polycrystal_in_km/s": null, "shear_sound_speed_of_a_polycrystal_in_km/s": null, "Debye_mean_of_the_sound_speeds_in_km/s": null, "highest_sound_speed_in_any_direction_in_km/s": null, "lowest_sound_speed_in_any_direction_in_km/s": null, "acoustic_impedance_of_a_polycrystal_in_MRayl": null, "Debye_temperature_from_the_elastic_constants_in_K": null, "least_lattice_thermal_conductivity_at_300_K_by_Cahill's_model_in_W/(m_K)": null, "lattice_thermal_conductivity_at_300_K_by_Slack's_formula_in_W/(m_K)": null}, "structure": {"cell": {"a": 4.112}, "sites": [["Ce", "1a", 0, 0, 0], ["B", "6f", 0.1991, 0.5, 0.5]], "relaxed_in": "r²SCAN+D3", "starting_structure": "a measured one from the Crystallography Open Database"}, "notes_on_the_results": {"notes": ["Sound, from the elastic constants by the DFT code's r²SCAN+D3: not settled. The energy jumps in a strained cell, as it does where the electrons end in another state, so the stresses give no reliable elastic constants."]}, "run_times": {"this_calculation": ["r²SCAN+D3 relaxation in a fixed cell for the elastic constants, with its SCF unconverged (14 atoms, 2,448 k-points, spin-polarised): 8.8 min on 16 vCPUs (Intel Xeon).", "r²SCAN+D3 relaxation in a fixed cell for the elastic constants, 5 runs (14 atoms, 2,448 k-points, spin-polarised): from 1.8 min (3 steps) to 26 min (5 steps) on 16 vCPUs, summing to 47 min.", "Together these used 15 vCPU-hours."]}}